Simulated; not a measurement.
{"formula": "C4H5N2O3P", "space_group": "P2_1/c", "property": "orbital make-up of the electronic states", "method": {"name": "r²SCAN+rVV10, with Löwdin's projections of the states", "program": "our DFT code", "known_error": "In our tests on 61 crystals, our DFT code and VASP agreed within 0.05 eV on a centre and 1 point on a share nine times in ten, but another choice of orbitals often changes a share by 10 to 60% of itself, and typically moves a centre by 0.1 eV, or by 0.3 for an early metal's d and 0.7 for a metal's p."}, "notes": ["Our DFT code projects the states on free atoms' orbitals, made orthogonal by Löwdin's method, and our own script averages over energy, so counts and shares are approximate.", "A shell's centre is the mean energy of the middle 80% of its filled states, over all its element's atoms, and its marks are the means around their 10% and 90% points. Its count includes its share of the bonds, so a formally empty shell has one too.", "Energies are from the valence-band top, and states are counted down to −12 eV. A shell may have gaps between its marks, so its centre is a mean and needn't be a level. Weight in a distant band can pull a mark far out, and the centre too.", "The shares of the highest filled and the lowest empty state are means over any states that are degenerate with them. Those within 0.3 eV can differ, since a flatter band nearby can outweigh that state.", "The rest of the states lies in shells that aren't named, such as most elements' outer s, or in no orbital, as between the atoms.", "The remaining notes are on the crystal's structure and ground state.", "In a crystal of molecules, the gap in r²SCAN+rVV10 was typically 35 to 45% narrower than by G₀W₀ in our tests."], "caution": "Some of these results are doubtful; see the notes after them.", "structure": {"cell": {"a": 7.648, "b": 11.237, "c": 7.143, "beta": 90.06}, "sites": [["C", "4e", -0.0028, 0.1884, 0.2844], ["C", "4e", 0.0493, 0.6927, 0.7359], ["C", "4e", 0.2264, 0.1353, 0.846], ["C", "4e", 0.2731, 0.2459, 0.3727], ["H", "4e", 0.0928, 0.6157, 0.241], ["H", "4e", 0.2123, 0.037, 0.3903], ["H", "4e", 0.3207, 0.0649, 0.8692], ["H", "4e", 0.3545, 0.6515, 0.5038], ["H", "4e", 0.4024, 0.2203, 0.4201], ["P", "4e", 0.271, 0.6482, 0.7933], ["O", "4e", 0.2602, 0.5471, 0.9382], ["O", "4e", 0.3443, 0.591, 0.6101], ["O", "4e", 0.3716, 0.7459, 0.3578], ["N", "4e", 0.0656, 0.1045, 0.7947], ["N", "4e", 0.1582, 0.1591, 0.3416]], "relaxed_in": "r²SCAN+rVV10", "starting_structure": "a measured one from the Crystallography Open Database"}, "values": {"filled_shells": {"C 2p": {"electrons_per_atom": 2.8, "centre_eV": -5.2, "lower_mark_eV": -10.3, "upper_mark_eV": -1.0}, "H 1s": {"electrons_per_atom": 0.6, "centre_eV": -6.43, "lower_mark_eV": -10.4, "upper_mark_eV": -3.1}, "P 3p": {"electrons_per_atom": 1.4, "centre_eV": -5.98, "lower_mark_eV": -9.3, "upper_mark_eV": -3.0}, "O 2p": {"electrons_per_atom": 5.0, "centre_eV": -3.34, "lower_mark_eV": -8.0, "upper_mark_eV": -1.3}, "N 2p": {"electrons_per_atom": 3.6, "centre_eV": -4.15, "lower_mark_eV": -10.0, "upper_mark_eV": -0.6}}, "shares_within_0.3_eV_of_the_valence_band_top_percent": {"N 2p": 48, "C 2p": 20, "O 2p": 13, "H 1s": 5, "P 3p": 1, "the rest": 14}, "shares_within_0.3_eV_of_the_conduction_band_bottom_percent": {"N 2p": 54, "C 2p": 38, "O 2p": 2, "P 3p": 1, "the rest": 4}, "shares_of_the_highest_filled_state_percent": {"N 2p": 49, "C 2p": 20, "O 2p": 13, "H 1s": 4, "P 3p": 1, "the rest": 13}, "shares_of_the_lowest_empty_state_percent": {"N 2p": 54, "C 2p": 39, "O 2p": 2, "P 3p": 1, "the rest": 5}}, "ground_state": {"method": "r²SCAN+rVV10", "program": "our DFT code", "energy_above_hull_meV_per_atom": 256, "magnetic_order": "none"}, "notes_on_the_results": {"notes": ["What a shell has below the lowest energy that is counted, as in the 2s bands of N, O and F, is left out, so its count can be short. That limit may run through a band here, so the marks and centres of C 2p and H 1s may depend on it.", "The remaining notes are on the crystal's structure and ground state.", "Its volume ends 6% smaller than in the measured structure from which it began. The calculation leaves out thermal and zero-point expansion."]}, "run_times": {"this_property": ["Our DFT code, r²SCAN+rVV10 single point with density of states (60 atoms, 48 k-points, 320-point k-mesh for the density of states): 2.2 min on 16 vCPUs (Intel Xeon)."]}}